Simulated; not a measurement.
{"formula": "Na3LiTeO5", "space_group": "P-1", "property": "elastic stiffness", "method": {"name": "r²SCAN, from the stresses under strains of about 1% with the atoms relaxed, at 0 K", "program": "dft", "known_error": "In our tests of r²SCAN on semiconductors and insulators without moments, the bulk modulus was typically 6% from the measured one (167 crystals), and the shear modulus 4%, mostly too high (57)."}, "notes": ["The constants are the independent ones, in Voigt's notation, with x along a and y in the plane of a and b.", "The first three moduli are a polycrystal's, as Hill's means of Reuss's and Voigt's bounds, and they give the sound speeds and the Debye temperature. The hydrostatic bulk modulus is a single crystal's, in the limit of zero pressure. The minimum conductivity is Cahill's estimate of what vibrations alone would carry in the same solid fully disordered, at high temperature, and isn't the crystal's.", "An elastically stable crystal can still have unstable vibrations.", "The values leave out spin–orbit coupling.", "The remaining notes are on the crystal's structure and ground state.", "The gap in r²SCAN is typically 20 to 30% too narrow, by our tests."], "values": {"bulk_modulus_GPa": 64.8, "shear_modulus_GPa": 43.3, "young_modulus_GPa": 106, "poisson_ratio": 0.23, "elastically_stable": true, "elastic_constants_GPa": {"C11": 153, "C12": 39.8, "C13": 34.1, "C22": 158, "C23": 37.9, "C33": 108, "C44": 50.6, "C55": 37.0, "C66": 50.2, "C14": 2.9, "C15": -11.3, "C16": -8.6, "C24": 10.2, "C25": 0.7, "C26": 5.7, "C34": -0.8, "C35": -32.2, "C36": 7.0, "C45": -1.7, "C46": -0.1, "C56": 5.5}, "density_g_per_cm3": 4.03, "hydrostatic_bulk_modulus_GPa": 58.1, "bulk_modulus_bounds_GPa": [58.1, 71.5], "shear_modulus_bounds_GPa": [38.5, 48.1], "universal_anisotropy_index": 1.5, "bulk_over_shear_modulus": 1.5, "young_moduli_along_x_y_z_GPa": [134, 132, 66.1], "linear_compressibilities_along_x_y_z_per_TPa": [4.17, 2.89, 10.1], "longitudinal_sound_speed_km_per_s": 5.52, "transverse_sound_speed_km_per_s": 3.28, "mean_sound_speed_km_per_s": 3.63, "debye_temperature_K": 476, "minimum_lattice_thermal_conductivity_W_per_m_K": 1.3}, "structure": {"cell": {"a": 5.651, "b": 6.022, "c": 7.687, "alpha": 76.41, "beta": 70.7, "gamma": 73.53}, "sites": [["Na", "2i", 0.0215, 0.2417, 0.4888], ["Na", "2i", 0.1878, 0.0529, 0.1101], ["Na", "2i", 0.2023, 0.5605, 0.0821], ["Li", "2i", 0.3741, 0.8696, 0.6565], ["Te", "2i", 0.3964, 0.3427, 0.6979], ["O", "2i", 0.1424, 0.1616, 0.7713], ["O", "2i", 0.1479, 0.6218, 0.7696], ["O", "2i", 0.3477, 0.4451, 0.4326], ["O", "2i", 0.348, 0.9213, 0.3951], ["O", "2i", 0.4843, 0.276, 0.922]], "relaxed_in": "r²SCAN", "starting_structure": "a calculated one from the Open Quantum Materials Database"}, "ground_state": {"method": "r²SCAN", "program": "dft", "energy_above_hull_meV_per_atom": 0, "magnetic_order": "none"}, "run_times": {"this_property": ["r²SCAN relaxation in a fixed cell for the elastic constants, 12 runs (20 atoms, 80 k-points): from 41 s (5 steps) to 1.9 min (6 steps) on 4 vCPUs, summing to 14 min.", "r²SCAN relaxation in a fixed cell for the elastic constants (20 atoms, 80 k-points, 3 steps): 10 s on 16 vCPUs (Intel Xeon).", "Together these used 57 vCPU-minutes."]}}